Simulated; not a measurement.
{"what": "The least recoil energy that knocks SO₄ off a surface, as in sputtering and in the ion step of plasma atomic layer etching", "surface": "a monolayer of MoS₂, then modified (added O: 12 in the cell, or 8.6 per nm²)", "kick": "It's given to the group SO₄, led by its S, with ligands that it shared with its neighbours, along the outward normal. All its atoms get the same velocity, whereas a real collision usually hits one. Of a recoil of the S alone, only 33% would be the motion of the group as a whole, so its threshold could be quite different.", "series": "Other records change the material, its ending, the modifier, its coverage, the kicked atoms or the angle.", "method": "Born–Oppenheimer molecular dynamics in plane-wave PAW DFT, with r²SCAN in VASP, a cutoff of 400 eV and no dipole correction. It has Γ alone, Gaussian smearing of 0.08 eV, whose free energy it follows, and the PAW files Mo, O and S.", "search": "The kicked atoms are given one common velocity, and the rest start still, at 0 K. Velocity Verlet moves them on VASP's forces, with no thermostat and a time step that keeps each move under about 0.1 Å. As bonds stretch, the electrons are solved again from spin-polarised starts, and a lower state is taken. A trial near the threshold then goes back to about where that state became the lower. The energy that it still gains is added to the outward motion of the kicked atoms and their ligands. A trial ends once the leading atom has turned back, or has come clear, with whatever it carries, by 2.5 Å more than the covalent radii's sum and at least 4 Å, or by 0.8 Å less once it's over the whole slab and pulled by under 0.2 eV/Å. One that does neither in 1.6 ps or 700 steps, or that nears the slab's next image, counts as not leaving. One that is clear counts as leaving if it has energy to spare. That is its kinetic energy along the normal, less the binding that remains and the numerical drift of the total energy, of which a hot molecule, or one with atoms that weren't kicked, is charged only its rise's share. The binding comes from the slab and the fragment calculated apart, each neutral and as it stands. Kicks are tried until one that takes it off and one that doesn't lie within 6%. That assumes that a stronger kick never does less, which can fail where the atom runs into others or can take them with it. Where that seemed likely, a weaker kick was tried too.", "limits": "This is one site and one direction, and counts only the first flight. What leaves is taken to be neutral, and the electrons stay in their lowest state that was found. Their total spin is free to change, which a real flight may be too quick for, and would then cost more. There are no vibrations, which would spread the threshold, and no spin–orbit coupling, which would lower it for a heavy open-shell atom. It isn't the ion energy at which sputtering begins, since an ion passes on only part of its energy, and that has to be turned outwards.", "check_against_measurements": "Three thresholds in r²SCAN were checked against electron-beam damage. A threshold's largest part is the energy to free an atom, which was checked by 24 elements' cohesive energies, without zero-point or spin–orbit terms. In r²SCAN those are a mean of 0.36 eV (6%) off, and the differences between elements 0.51 eV (25%), of which 94% have the right sign. The three thresholds meet the marks that were set beforehand, and those differences miss theirs, of 20%. Neither check has a surface of this sort, so it's unchecked.", "slab": "Mo₁₆O₁₂S₃₂, over 140 Å². The sheet has the bulk crystal's lattice, and hangs free. The modified layer is the lowest, in r²SCAN+rVV10 in our DFT code, of those that learned potentials proposed after 17,007 trial structures. A plasma leaves a layer that is less ordered, and often thicker. Its lattice is r²SCAN+rVV10's, from our DFT code. Its free atoms were relaxed in r²SCAN in VASP, to a largest force of 0.03 eV/Å.", "threshold_in_r²SCAN": {"eV": 3.31, "between_eV": [3.303, 3.41], "found": "where the spare energy vanishes, by interpolation", "the_S_leaves_just_above_it_as": "S₃MoO₉", "note": "After a kick of 3.303 eV, S₃MoO₉ comes clear, but too slowly along the normal to get away. It then still has 0.6 eV of sideways motion, and wasn't followed further, so it might bounce off, and a kick under this threshold remove it in the end."}, "the_kicked_atoms": {"about": "In r²SCAN, before the kick. Bonds are judged by distance, up to 1.25 times the covalent radii's sum, but none is counted between a compound's cations, and only one for an H on a non-metal. Bader's charges scatter by about 0.1 e between like atoms.", "kicked_mass_Da": 96.1, "depth_of_the_S_under_the_highest_atom_Å": 1.38, "bonds_to_the_rest_Å": {"S–Mo": [2.7], "O–Mo": [2.0, 2.0]}, "bonds_within_the_group_Å": {"S–O": [1.42, 1.42, 1.58, 1.59]}, "Bader_charges_e": {"the_kicked_S": 3.86, "the_whole_group": -1.15, "mean_of_the_atoms_that_hold_it": {"Mo": 2.21}}, "the_slab's_gap_on_these_k_points_eV": 0.39, "the_slab's_moment_μB": 2.0}, "frozen_removal_energy": {"about": "The energy to take the kicked atoms far away with every atom frozen, theirs and the slab's, as single points on the r²SCAN structure. The slab and the free atoms are each neutral, and each the lowest that a few starting spins led to. The other methods start from r²SCAN's electronic states, and only rVV10 has long-range dispersion. Nothing relaxes, so it's more than a desorption energy.", "eV": {"r²SCAN": 7.8, "r²SCAN+rVV10": 8.05, "PBEsol": 7.93, "RPBE": 6.84, "HSE06": 7.63}, "the_methods": "agree that it costs energy", "spread_eV": 1.21, "spread_%_of_r²SCAN's": 15.6, "moments_in_r²SCAN_μB": {"free SO₄": 2, "the slab that is left": 0.01}}, "trials_in_r²SCAN": [{"kick_eV": 3.199, "outcome": "the S turned back", "after_fs": 521, "steps_calculated": 175, "highest_rise_of_the_group's_centre_Å": 3.55, "drift_of_the_total_energy_%_of_the_kick": 12.9}, {"kick_eV": 3.303, "outcome": "S₃MoO₉ comes clear, but would fall back", "after_fs": 617, "steps_calculated": 207, "highest_rise_of_the_group's_centre_Å": 4.24, "binding_that_remains_eV": 0.18, "spare_eV": -0.01, "drift_of_the_total_energy_%_of_the_kick": 14.0}, {"kick_eV": 3.41, "outcome": "S₃MoO₉ leaves", "after_fs": 623, "steps_calculated": 209, "highest_rise_of_the_group's_centre_Å": 4.81, "binding_that_remains_eV": 0.11, "spare_eV": 0.16, "drift_of_the_total_energy_%_of_the_kick": 14.9}, {"kick_eV": 3.635, "outcome": "S₃MoO₉ leaves", "after_fs": 527, "steps_calculated": 177, "highest_rise_of_the_group's_centre_Å": 4.97, "binding_that_remains_eV": 0.16, "spare_eV": 0.22, "drift_of_the_total_energy_%_of_the_kick": 13.0}, {"kick_eV": 4.13, "outcome": "S₃MoO₉ leaves", "after_fs": 360, "steps_calculated": 122, "highest_rise_of_the_group's_centre_Å": 4.29, "binding_that_remains_eV": 0.24, "spare_eV": 0.47, "drift_of_the_total_energy_%_of_the_kick": 9.3}, {"kick_eV": 5.331, "outcome": "S₃MoO₉ leaves", "after_fs": 368, "steps_calculated": 129, "highest_rise_of_the_group's_centre_Å": 4.98, "binding_that_remains_eV": 0.09, "spare_eV": 1.08, "drift_of_the_total_energy_%_of_the_kick": 9.0}, {"kick_eV": 8.885, "outcome": "S₃MoO₉ leaves", "after_fs": 290, "steps_calculated": 119, "highest_rise_of_the_group's_centre_Å": 5.22, "binding_that_remains_eV": 0.01, "spare_eV": 2.29, "drift_of_the_total_energy_%_of_the_kick": 6.1}, {"kick_eV": 11.22, "outcome": "S₃MoO₉ leaves", "after_fs": 244, "steps_calculated": 116, "highest_rise_of_the_group's_centre_Å": 5.54, "kinetic_energy_along_the_normal_eV": 3.48, "binding_that_remains_eV": 0.09, "spare_eV": 3.11, "drift_of_the_total_energy_%_of_the_kick": 4.6}], "the_slowest_flight_that_left": {"about": "In r²SCAN, after the kick of 3.41 eV. The rise, the kinetic energy and the pull are along the normal, for the centre of mass of the kicked atoms with any ligands that hung on them, less any that have broken away. Their moment is that within the PAW spheres, which hold only part of it.", "columns": ["fs", "rise_Å", "kinetic_energy_eV", "the_cell's_potential_energy_eV", "pull_back_eV_per_Å", "moment_μB"], "rows": [[20.04, 0.51, 2.91, 0.42, 1.97, 0.02], [44.04, 1.03, 1.7, 0.91, 2.3, 0.02], [74.04, 1.5, 0.98, 1.24, 0.77, 0.03], [116.04, 2.03, 0.57, 1.21, 1.08, 0.02], [176.04, 2.53, 0.52, 1.96, -1.79, 0.04], [218.04, 3.02, 0.64, 1.91, 1.02, 0.02], [281.03, 3.51, 0.09, 2.16, 0.46, 0.03], [434.03, 4.01, 0.32, 1.93, 0.03], [512.03, 4.5, 0.09, 2.05, 0.0, 0.02]], "hardest_pull_eV_per_Å": 2.51, "at_a_rise_of_Å": 0.91, "as_S₃MoO₉_comes_clear": {"angle_from_the_normal_deg": 52, "kinetic_energy_of_its_sideways_motion_eV": 0.63, "kinetic_energy_of_its_rotation_and_vibration_eV": 0.75, "kinetic_energy_of_the_slab_eV": 0.19, "largest_move_of_an_atom_of_the_slab_Å": 0.59}}, "tests_of_the_method": {"The frozen removal energy in r²SCAN on a shifted 2×2 mesh": {"eV": 7.83, "difference_eV": 0.04, "difference_%": 0.5}, "The frozen removal energy in r²SCAN with harder or semicore PAW files at 600 eV": {"eV": 7.94, "difference_eV": 0.14, "difference_%": 1.9}}, "structure": {"about": "In Å, with atoms counted from 0.", "cell": [[12.693, 0.0, 0.0], [-6.346, 10.992, 0.0], [0.0, 0.0, 21.9]], "symbols": ["S", "S", "S", "S", "S", "S", "S", "S", "S", "S", "S", "S", "S", "S", "S", "S", "Mo", "Mo", "Mo", "Mo", "Mo", "Mo", "Mo", "Mo", "Mo", "Mo", "Mo", "Mo", "Mo", "Mo", "Mo", "Mo", "S", "S", "S", "S", "S", "S", "S", "S", "S", "S", "S", "S", "S", "S", "S", "S", "O", "O", "O", "O", "O", "O", "O", "O", "O", "O", "O", "O"], "positions": [[1.564, 0.919, 1.972], [0.018, 3.719, 1.984], [-1.791, 6.29, 1.674], [-3.112, 9.163, 1.97], [4.755, 0.887, 1.996], [3.155, 3.654, 1.978], [1.496, 6.427, 2.109], [-0.025, 9.026, 2.174], [7.922, 0.844, 2.029], [6.318, 3.633, 1.938], [4.713, 6.43, 1.988], [3.102, 9.134, 2.067], [11.105, 0.907, 1.995], [9.489, 3.602, 1.931], [7.867, 6.408, 1.911], [6.325, 9.176, 1.974], [-0.009, 1.865, 3.541], [-1.673, 4.67, 3.427], [-3.151, 7.221, 3.406], [-4.75, 10.064, 3.518], [3.154, 1.817, 3.529], [1.649, 4.623, 3.558], [-1.08, 6.959, 8.086], [-1.515, 10.093, 3.578], [6.335, 1.836, 3.545], [4.762, 4.565, 3.523], [3.168, 7.282, 3.596], [1.534, 10.073, 3.648], [9.519, 1.817, 3.539], [7.906, 4.564, 3.477], [6.336, 7.336, 3.511], [4.746, 10.071, 3.565], [1.571, 0.908, 5.091], [-0.049, 3.793, 5.049], [-3.291, 5.494, 8.602], [-3.13, 9.063, 5.023], [4.736, 0.952, 5.108], [3.205, 3.626, 5.088], [1.818, 6.464, 6.61], [-0.093, 9.761, 6.727], [7.931, 0.965, 5.133], [6.358, 3.679, 5.086], [4.804, 6.387, 5.103], [3.168, 9.132, 5.145], [11.113, 0.939, 5.109], [9.521, 3.706, 5.036], [7.964, 6.403, 5.017], [6.371, 9.151, 5.09], [-1.804, 6.304, 4.504], [-1.191, 8.766, 7.11], [-3.46, 5.226, 9.982], [-0.267, 7.261, 9.521], [-0.012, 9.403, 4.929], [1.178, 9.316, 7.238], [0.284, 6.39, 6.715], [-4.25, 4.996, 7.676], [2.372, 5.259, 7.169], [1.822, 6.282, 4.848], [-3.058, 7.045, 8.364], [-1.829, 5.104, 8.133]], "held_atoms": [], "kicked_atoms": [34, 50, 55, 59, 58], "direction_of_the_kick": [0, 0, 1], "moves_of_over_0.2_Å_by_the_end_of_the_trial_at_3.41_eV": {"S 0": [-0.36, -0.27, 0.25], "S 1": [-0.39, -0.24, 0.26], "S 2": [-0.17, -0.14, 0.42], "S 3": [-0.36, -0.28, 0.27], "S 4": [-0.39, -0.17, 0.15], "S 5": [-0.34, -0.24, 0.21], "S 6": [-0.16, -0.28, -0.08], "S 7": [-0.33, 0.05, -0.23], "S 8": [-0.31, -0.09, 0.08], "S 9": [-0.33, -0.15, 0.2], "S 10": [-0.26, -0.24, 0.2], "S 11": [-0.29, -0.22, 0.1], "S 12": [-0.34, -0.24, 0.24], "S 13": [-0.3, -0.16, 0.28], "S 14": [-0.29, -0.2, 0.31], "S 15": [-0.32, -0.25, 0.27], "Mo 16": [-0.34, -0.25, 0.25], "Mo 17": [-0.32, -0.21, 0.34], "Mo 18": [-0.3, -0.24, 0.36], "Mo 19": [-0.33, -0.24, 0.28], "Mo 20": [-0.36, -0.23, 0.22], "Mo 21": [-0.35, -0.18, 0.18], "Mo 22": [3.08, 2.02, 3.02], "Mo 23": [-0.29, -0.22, 0.1], "Mo 24": [-0.34, -0.19, 0.13], "Mo 25": [-0.34, -0.22, 0.21], "Mo 26": [-0.4, -0.29, 0.08], "Mo 27": [-0.41, -0.18, -0.05], "Mo 28": [-0.35, -0.21, 0.21], "Mo 29": [-0.34, -0.22, 0.27], "Mo 30": [-0.34, -0.23, 0.29], "Mo 31": [-0.37, -0.25, 0.22], "S 32": [-0.32, -0.22, 0.25], "S 33": [-0.29, -0.23, 0.26], "S 34": [4.35, 2.59, 4.89], "S 35": [-0.23, -0.19, 0.26], "S 36": [-0.3, -0.26, 0.14], "S 37": [-0.38, -0.18, 0.2], "S 38": [0.83, -0.33, 2.88], "S 39": [-0.04, -0.1, 1.95], "S 40": [-0.39, -0.29, 0.1], "S 41": [-0.37, -0.26, 0.21], "S 42": [-0.44, -0.22, 0.2], "S 43": [-0.52, -0.27, 0.08], "S 44": [-0.39, -0.26, 0.23], "S 45": [-0.36, -0.26, 0.28], "S 46": [-0.37, -0.25, 0.31], "S 47": [-0.38, -0.23, 0.27], "O 48": [-0.33, -0.24, 0.38], "O 49": [1.9, 0.16, 2.59], "O 50": [4.91, 3.81, 4.48], "O 51": [2.9, 3.26, 1.85], "O 52": [-0.33, -0.2, -0.18], "O 53": [-0.81, 1.69, 1.26], "O 54": [2.75, 1.13, 3.21], "O 55": [4.54, 1.98, 6.22], "O 56": [-1.11, 0.54, 2.2], "O 57": [-0.37, -0.23, -0.02], "O 58": [3.45, 1.76, 3.9], "O 59": [4.14, 2.57, 4.48]}}, "run_times": ["r²SCAN relaxation in VASP, 2 runs (60 atoms): 1,342 to 3,814 s each on 16 vCPUs (AMD EPYC).", "single point in VASP (r²SCAN), 13 runs (47 to 60 atoms): 228 to 1,055 s each on 16 vCPUs (AMD EPYC, Intel Xeon).", "single points of a free atom or molecule in VASP, in several spin states (r²SCAN), 9 runs (5 to 13 atoms): 218 to 1,204 s each on 16 vCPUs (AMD EPYC, Intel Xeon).", "a leg of a r²SCAN trajectory in VASP, 31 runs (60 atoms): 383 to 6,004 s each on 16 vCPUs (AMD EPYC, Intel Xeon).", "single points in VASP (r²SCAN, r²SCAN+rVV10, PBEsol, RPBE), 2 runs (55 to 60 atoms): 452 to 611 s each on 16 vCPUs (AMD EPYC, Intel Xeon).", "single points of a free atom or molecule in VASP, in several spin states (r²SCAN, r²SCAN+rVV10, PBEsol, RPBE) (5 atoms): 427 s on 16 vCPUs (AMD EPYC).", "r²SCAN single point in VASP, with Bader's charges by critic2 (60 atoms): 196 s on 16 vCPUs (AMD EPYC).", "single points in VASP (r²SCAN, HSE06), 2 runs (55 to 60 atoms): 954 to 1,308 s each on 16 vCPUs (AMD EPYC).", "single points of a free atom or molecule in VASP, in several spin states (r²SCAN, HSE06) (5 atoms): 289 s on 16 vCPUs (AMD EPYC)."]}